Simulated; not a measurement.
{"reaction": "InH2(SMe) → InH + MeSH", "what": "Reductive elimination of H–SMe from dihydrido(methanethiolato)indium, in the gas", "ligands": {"SMe": "methanethiolato"}, "about": "Each species is calculated as one uncharged molecule in vacuum, in its lowest form found, whatever its form in a real solid, liquid or vapour. Molecules are chosen to fill series, and some have never been made.", "series": ["Reductive elimination of H–SMe from MH2(SMe), in the gas", "Reductive elimination of H–X from InH2X, in the gas"], "method": {"program": "Our DFT code, in Gaussian basis sets, with all electrons and scalar relativity (X2C).", "structures": "Shapes, conformers and spins were searched with the learned potential OrbMol-v2. The lowest few of each spin were then relaxed in PBE0-D3(BJ), which also gave the harmonic vibrations. That used x2c-TZVPPall on C and H, and the energies' basis on other atoms.", "energies": "Single points on those structures, each with a search for lower electronic states, in x2c-TZVPPall (quadruple zeta from K on) with added diffuse functions, and with no counterpoise correction. Open shells are unrestricted, and so is a singlet where that lowers it. Each species has the spin that is lowest in ωB97M-V, which is the main method. ωB97M(2) is a double hybrid.", "CCSD(T)": "On restricted Hartree–Fock orbitals, in x2c-TZVPPall, plus MP2's change on going to x2c-QZVPPall with added diffuse functions. Hf to Hg instead have cc-pwCVTZ-PP and cc-pwCVQZ-PP, with core potentials. The valence is correlated, with any shells just under it, and the rest is frozen. It isn't extrapolated to a complete basis.", "ωB97M-V in PySCF": "A repeat in a second code, PySCF, on the same structures, in def2-TZVPPD, which has core potentials beyond Kr and otherwise no relativity.", "thermal_terms": "An ideal gas at 1 bar, of rigid rotors with PBE0-D3(BJ)'s unscaled harmonic vibrations. The entropy of modes under about 100 cm⁻¹ is damped by Grimme's formula. Only one conformer counts, so entropies and free energies of floppy molecules are rough. All the methods share these terms, and the spin–orbit shift.", "charges_and_bond_orders": "Intrinsic charges and spin populations come from our DFT code's own form of intrinsic atomic orbitals, and bond orders are Wiberg–Mayer indices in similar orbitals.", "spin_orbit_coupling": "Its shift is that of self-consistent two-component PBE0, in a triple-zeta basis with spin–orbit core potentials on heavy atoms. A light degenerate radical has its first-order lowering instead, and a free F, Cl or Br atom has its hydride's shift plus that lowering (an atom's from our DFT code's built-in PBE atom)."}, "check_against_measurements": "This reaction counts as unchecked, as the check had too few cases like it. On 16 measured enthalpies of reductive elimination (of H2, CH4, SiH4 or a halogen, mostly from groups 13 and 14), ωB97M-V is off by a mean of 11 kJ/mol (3.7%), and passes the marks that were set beforehand.", "check_of_the_search": "Of 139 random reactions that were searched again, with 2.5 times the effort and other random starts, 0 of 263 species and 2 of 32 saddles came out over 4 kJ/mol lower. The largest fall in a barrier was 41 kJ/mol (13%). The reaction enthalpies moved by a mean of 0.1 kJ/mol (0.04%). That leaves out 1 whose repeat hadn't ended.", "products_less_reactants": {"enthalpy_at_298_K_kJ_per_mol": {"ωB97M-V": 90.3, "PBE0-D3(BJ)": 92.9, "r²SCAN-D4": 101.3, "ωB97M(2)": 88.6, "CCSD(T)": 77.8, "ωB97M-V in PySCF": 87.2}, "agreement": "The 6 values agree on its sign. They span 24 kJ/mol, or 26% of ωB97M-V's.", "its_parts_kJ_per_mol": {"ωB97M-V electronic energy": 91.3, "spin–orbit shift": 0.1, "PBE0-D3(BJ) zero-point energy": -3.2, "heating to 298 K": 2.0}, "PBE0-D3(BJ)_entropy_at_298_K_J_per_mol_K": 128, "ωB97M-V_Gibbs_energy_at_1_bar_kJ_per_mol": {"298 K": 52, "500 K": 26, "700 K": 0}, "D3(BJ)_dispersion's_part_of_PBE0's_value_kJ_per_mol": 6.0}, "barrier": {"path": "One step, in the reactant's spin, in which a hydrogen moves from the centre to the ligand, which leaves. No other mechanism was searched, and one may be faster.", "search": "It's the lowest found in 16 tries with the learned potential OrbMol-v2, refined in PBE0-D3(BJ). It was followed downhill to both sides in PBE0-D3(BJ) too.", "check_against_measurements": "This reaction counts as unchecked, as the check had too few cases like it. A check on 9 measured activation energies (of β-hydride elimination from alkyls of B, Al and Ga, and of the decay of SiH4, Si2H6 and GeH4) missed its marks, as only 5 gave a saddle in PBE0. With ωB97M-V added for such saddles, 9 of the same cases give one, and ωB97M-V is off by a mean of 10 kJ/mol (6.3%), and most on Si2H6, whose saddle lies under its products. Its changes between like molecules are 83% off, and too few are clear for a verdict.", "from_the_separate_reactants_to_the_saddle_without_tunnelling": {"enthalpy_at_298_K_kJ_per_mol": {"ωB97M-V": 195.5, "PBE0-D3(BJ)": 173.3, "r²SCAN-D4": 164.3, "ωB97M(2)": 194.3, "CCSD(T)": 180.4, "ωB97M-V in PySCF": 194.9}, "agreement": "The 6 values agree on its sign. They span 31 kJ/mol, or 16% of ωB97M-V's.", "its_parts_kJ_per_mol": {"ωB97M-V electronic energy": 201.4, "spin–orbit shift": 0.1, "PBE0-D3(BJ) zero-point energy": -4.7, "heating to 298 K": -1.3}, "PBE0-D3(BJ)_entropy_at_298_K_J_per_mol_K": -1, "ωB97M-V_Gibbs_energy_at_1_bar_kJ_per_mol": {"298 K": 196, "500 K": 196, "700 K": 197}, "D3(BJ)_dispersion's_part_of_PBE0's_value_kJ_per_mol": -0.9}, "saddle_in_PBE0-D3(BJ)": {"imaginary_wavenumber_cm⁻¹": 961, "breaking": [{"bond": "In–H", "length_Å": 1.751, "order": 0.73}, {"bond": "In–S", "length_Å": 2.681, "order": 0.75}], "forming": [{"bond": "S–H", "length_Å": 1.957, "order": 0.23}], "moving_hydrogen's_intrinsic_charge_e": 0.01, "centre's_intrinsic_charge_e": 0.46, "atoms_Å": "In 0.000 0.000 0.000; H 0.831 -1.506 0.333; H -0.778 1.511 0.296; C 2.780 -0.020 1.239; S 1.438 -0.878 2.085; H 3.711 -0.575 1.346; H 2.909 0.986 1.635; H 2.588 0.064 0.150"}}, "rates": {"method": "Transition-state theory for this one path, with no tunnelling or recrossing. It's capped where the step or its reverse would outrun the collisions of hard spheres 5 Å across. It's the forward rate alone, in the high-pressure limit, so a small molecule at a reactor's pressure can be far slower, and a surface far faster. The rates aren't checked against measurements, and an error of 10 kJ/mol changes one 8-fold at 300 °C. The methods share their entropies, whose error can be tenfold too, and isn't in the spread.", "200 °C": {"log10_of_the_rate_per_s": {"ωB97M-V": -8.6, "PBE0-D3(BJ)": -6.2, "r²SCAN-D4": -5.2, "ωB97M(2)": -8.5, "CCSD(T)": -7.0}, "spread_across_methods_in_powers_of_ten": 3.4, "in_ωB97M-V": {"set_by": "the saddle", "ΔH_kJ_per_mol": 194, "log10_of_the_prefactor_of_exp(−ΔH/RT)_per_s": 12.8}}, "300 °C": {"log10_of_the_rate_per_s": {"ωB97M-V": -4.8, "PBE0-D3(BJ)": -2.8, "r²SCAN-D4": -2.0, "ωB97M(2)": -4.7, "CCSD(T)": -3.4}, "spread_across_methods_in_powers_of_ten": 2.8, "in_ωB97M-V": {"set_by": "the saddle", "ΔH_kJ_per_mol": 193, "log10_of_the_prefactor_of_exp(−ΔH/RT)_per_s": 12.8}}, "400 °C": {"log10_of_the_rate_per_s": {"ωB97M-V": -2.1, "PBE0-D3(BJ)": -0.4, "r²SCAN-D4": 0.3, "ωB97M(2)": -2.0, "CCSD(T)": -0.9}, "spread_across_methods_in_powers_of_ten": 2.4, "in_ωB97M-V": {"set_by": "the saddle", "ΔH_kJ_per_mol": 193, "log10_of_the_prefactor_of_exp(−ΔH/RT)_per_s": 12.8}}}, "species": [{"species": "InH2(SMe)", "name": "dihydrido(methanethiolato)indium", "formula": "CH5InS", "spin": "singlet", "starts_relaxed": {"by the learned potential": 24, "by DFT, until clearly higher": 3}, "in_PBE0-D3(BJ)": {"bonds_to_the_centre": [{"ligand": "H", "count": 2, "distances_Å": {"In–H": 1.712}, "bond_order": 0.93, "relaxed_force_constant_N_per_m": 198, "ligand's_intrinsic_charge_e": -0.16}, {"ligand": "SMe", "count": 1, "distances_Å": {"In–S": 2.377}, "bond_order": 1.11, "relaxed_force_constant_N_per_m": 186, "ligand's_intrinsic_charge_e": -0.24}], "angles_degrees": {"H–In–H": [130], "H–In–S": [114, 116]}, "centre's_charge_e": {"intrinsic": 0.58, "Bader": 1.14}, "dipole_moment_D": 1.51, "highest_filled_level_eV": -6.85, "orbital_gap_eV": 5.25, "zero_point_energy_kJ_per_mol": 133.0, "entropy_at_298_K_J_per_mol_K": 333, "strongest_harmonic_infrared_bands_[cm⁻¹,km/mol]": [[342, 50], [511, 82], [564, 173], [1819, 139], [1851, 204]], "atoms_Å": "In 0.000 0.000 0.000; H -1.239 -1.142 -0.303; H -0.061 1.718 0.015; C 3.163 0.615 0.744; S 2.155 -0.878 0.481; H 3.556 0.602 1.759; H 2.586 1.527 0.598; H 3.994 0.605 0.040"}}, {"species": "InH", "name": "indium monohydride", "formula": "HIn", "spin": "singlet", "spins_tried": ["singlet", "triplet"], "starts_relaxed": {"by the learned potential": 14, "by DFT, until clearly higher": 2}, "in_PBE0-D3(BJ)": {"bonds_to_the_centre": [{"ligand": "H", "count": 1, "distances_Å": {"In–H": 1.851}, "bond_order": 0.94, "relaxed_force_constant_N_per_m": 124, "ligand's_intrinsic_charge_e": -0.24}], "centre's_charge_e": {"intrinsic": 0.24, "Bader": 0.5}, "dipole_moment_D": 0.8, "highest_filled_level_eV": -5.7, "orbital_gap_eV": 3.95, "zero_point_energy_kJ_per_mol": 8.7, "entropy_at_298_K_J_per_mol_K": 208, "strongest_harmonic_infrared_bands_[cm⁻¹,km/mol]": [[1454, 933]], "atoms_Å": "In 0.000 0.000 0.000; H -0.971 0.899 1.295"}}, {"species": "MeSH", "name": "methanethiol", "formula": "CH4S", "smiles": "CS", "spin": "singlet"}], "run_times": ["search over shapes, conformers and spins, with the learned potential OrbMol-v2, 3 runs (2 to 8 atoms): 8 to 31 s each on 4 vCPUs (AMD EPYC).", "PBE0-D3(BJ) relaxations and vibrations, in our DFT code, 3 runs (2 to 8 atoms): 24 to 130 s each on 4 vCPUs (AMD EPYC).", "single points in four functionals, with PBE0's charges and bond orders, in our DFT code, 4 runs (2 to 8 atoms): 29 to 87 s each on 4 vCPUs (AMD EPYC).", "PBE0 single points without and with spin–orbit coupling, in our DFT code, 4 runs (2 to 8 atoms): 4 to 11 s each on 4 vCPUs (AMD EPYC).", "CCSD(T) in a triple-zeta basis, and MP2 in a quadruple-zeta one, in our DFT code, 2 runs (8 atoms): 27 to 29 s each on 8 vCPUs (AMD EPYC).", "CCSD(T) in a triple-zeta basis, and MP2 in a quadruple-zeta one, in our DFT code, 2 runs (2 to 6 atoms): 6 to 13 s each on 4 vCPUs (AMD EPYC).", "search for the saddle point, with the learned potential OrbMol-v2 (8 atoms): 73 s on 4 vCPUs (AMD EPYC).", "PBE0-D3(BJ) saddle search and vibrations, in our DFT code (8 atoms): 194 s on 4 vCPUs (AMD EPYC)."]}